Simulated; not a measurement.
{"formula": "BaGa2UI8", "space_group": "P2/m", "property": "altermagnetism and spin splitting", "method": {"name": "r²SCAN+U (U = 1 eV on uranium)", "program": "dft", "known_error": "Its classing of a given order agreed with a second analysis for all 137 antiferromagnets in our tests, so it is as sure as the calculated order and structure."}, "notes": ["These values belong to the calculated collinear order, which may well not be the real one, and another order would have others.", "The values leave out spin–orbit coupling.", "The remaining notes are on the crystal's structure and ground state.", "The moments on uranium are the spins alone, without the orbital moment, which opposes the spin and is usually as large or larger. The real moments on uranium, and their order, may be quite different, or they may vanish.", "In our tests on UO₂, CeO₂ and CeF₃, the gap in r²SCAN+U was about 1 to 3 eV too narrow (against the measured gaps in Chen and Kaltsoyannis, J. Phys. Chem. C 126, 11426, 2022; Lukens et al., Chemical Science, 2023; and Itoh et al., Journal of Luminescence, 2009).", "r²SCAN+U can choose the wrong magnetic order, or give one to a crystal that really has none."], "caution": "The crystal's structure or ground state is in some doubt; see the notes after the results.", "structure": {"cell": {"a": 7.419, "b": 9.724, "c": 7.843, "beta": 90.68}, "sites": [["Ba", "1a", 0, 0, 0], ["Ga", "2l", 0.5, 0.2348, 0.5], ["U", "1b", 0, 0.5, 0], ["I", "2m", 0.2681, 0, 0.358], ["I", "2n", 0.224, 0.5, 0.3156], ["I", "4o", 0.2449, 0.2769, 0.8496]], "relaxed_in": "r²SCAN+U (U = 1 eV on uranium)", "starting_structure": "a calculated one from the Alexandria database"}, "values": {"is_altermagnet": false, "largest_spin_moment_within_a_sphere_μB": 2.12}, "ground_state": {"method": "r²SCAN+U", "program": "dft", "energy_above_hull_meV_per_atom": 124, "magnetic_order": "antiferromagnetic", "kind_of_order_is_decided_in_this_method": false}, "notes_on_the_results": {"notes": ["In the calculated order, spins are opposed in all of the U–U pairs at 7.42 Å and in all at 7.84 Å. The real crystal's pattern can be another.", "It isn't an altermagnet, since a translation takes one spin's atoms to the other's, which makes the two spins' bands the same at every k-point. None of the orders that were searched is one.", "The remaining notes are on the crystal's structure and ground state.", "The magnetic order is undecided, since the lowest states are too close to rank with confidence. The spins lie 7.4 Å or more apart and hardly couple, so they would be paramagnetic at all but the lowest temperatures.", "An order of the f orbitals strains the crystal by up to 0.3% and shifts atoms by up to 0.02 Å, which is averaged out in the structure that is given.", "The ground state's band edges weren't searched for again with spin–orbit coupling, so its gap with that may be too wide."]}}